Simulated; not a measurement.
{"formula": "TaAgAl", "space_group": "P2_1/m", "property": "Bader charges", "method": {"name": "r²SCAN, with Bader's analysis of the density", "program": "our DFT code", "known_error": "In our tests on over 100 crystals, our DFT code's and VASP's mean charges of an element differed by 0.01 e in the median, and by about 0.3 e at most, in perchlorates, where our DFT code's match a calculation with all the electrons."}, "notes": ["A Bader charge is not an oxidation state: in a salt it's usually smaller, and in an alloy it also counts how the atoms share the space.", "Our own script averages the atoms' charges, and gives any maximum of the density on a bond between two like atoms of a non-metal or metalloid to those atoms.", "Electrons between the atoms, as in an electride, count as an atom's unless the density has a maximum there.", "The values leave out spin–orbit coupling."], "structure": {"cell": {"a": 2.9, "b": 4.536, "c": 7.679, "beta": 96.4}, "sites": [["Ta", "2e", 0.1441, 0.25, 0.0995], ["Ag", "2e", 0.7353, 0.25, 0.4389], ["Al", "2e", 0.3643, 0.25, 0.7665]], "relaxed_in": "r²SCAN", "starting_structure": "a calculated one from the Alexandria database"}, "values": {"mean_charges_e": {"Ta": 0.07, "Ag": -0.58, "Al": 0.52}, "mean_basin_volumes_Å3": {"Ta": 18.6, "Ag": 18.8, "Al": 12.8}}, "ground_state": {"method": "r²SCAN", "program": "our DFT code", "energy_above_hull_meV_per_atom": 84, "magnetic_order": "none"}, "run_times": {"this_property": ["Our DFT code, r²SCAN single point with Bader charges (6 atoms, 918 k-points): 31 s on 4 vCPUs (AMD EPYC)."]}}